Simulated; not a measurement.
{"series": "Core levels of the products of the adsorption of F2 on bare silicides and aluminides", "what_changes": "the compound", "about": "These values are gathered from the members' own records, and the series may have further members that aren't given here. A pair of members is compared in the methods that have both. The methods disagree on it if two put it in opposite orders, each by more than any stated margin, and it's otherwise too close to tell if one is within that margin. Signs are counted likewise. A percentage is null where the mean size is within the margin. Agreement between methods doesn't show that they're right.", "quantities": [{"quantity": "F 1s binding energy from the Fermi level, in eV", "methods_and_checks": ["Plane-wave PAW DFT in VASP 6.6.1, as the difference of total energies with and without a core hole, corrected on a surface for the hole's periodic images. Each functional takes the same structure, which r²SCAN+rVV10 in our DFT code relaxed, mostly from a learned potential's proposal. Each element's binding energies are tied to one measured line, so the functionals' agreement on their size shows little, and it's their changes between members that test them. The runs have a frozen core, and on our test molecules r²SCAN's 2p shifts of Al, Si, P and S were on average 6 to 7% larger than all-electron PySCF's, by up to 0.6 eV, and some metals' were off by as large a share or more. A small shift whose initial- and final-state parts nearly cancel can be off by a larger one. A member with unlike atoms of an element gives the sort that its note names. Unless the quantity names an element, that atom can be of another element from one member to the next, as the one that binds comes first. Outside metals each face has its own zero, its vacuum level, so a change of binding energy between faces includes that of their potentials, and spectra wouldn't show it as it stands. Members can differ in their site and coverage, and their own records have the known errors."], "members": [{"member": "bare C54-TiSi₂(001)", "note": "1s of F, bonded to Ti of the surface; its sort is unchecked against measurements", "r²SCAN": 683.78, "RPBE": 683.74, "PBEsol": 683.84}, {"member": "bare CoSi₂(111), ending in a Si–Co–Si trilayer", "note": "1s of F, bonded to Si of the surface; its sort is unchecked against measurements", "r²SCAN": 684.79, "RPBE": 684.76, "PBEsol": 684.85}, {"member": "bare NiSi(010), in the setting Pnma, whose b is the shortest axis", "note": "1s of F, bonded to Si of the surface; its sort is unchecked against measurements", "r²SCAN": 684.99, "RPBE": 684.94, "PBEsol": 685.01}, {"member": "bare NiAl(110)", "note": "1s of F, bonded to 2 Al of the surface; its sort is unchecked against measurements", "r²SCAN": 684.95, "RPBE": 684.89, "PBEsol": 684.98}, {"member": "bare RuAl(110)", "note": "1s of F, bonded to Al and Ru of the surface; its sort is unchecked against measurements", "r²SCAN": 684.24, "RPBE": 684.17, "PBEsol": 684.28}], "agreement": {"margin": 0.1, "all methods": {"on_each_member's_sign": {"agree": 5, "disagree": 0}, "on_each_pair's_order": {"agree": 9, "disagree": 0, "too_close_to_tell": 1}}, "RPBE against r²SCAN": {"on_each_member's_sign": {"agree": 5, "disagree": 0}, "on_each_pair's_order": {"agree": 9, "disagree": 0, "too_close_to_tell": 1}, "mean_difference": -0.05, "mean_absolute_difference_as_percent_of_the_mean_size": 0.0, "mean_absolute_difference_in_changes_between_members_as_percent_of_their_mean_size": 3.2}, "PBEsol against r²SCAN": {"on_each_member's_sign": {"agree": 5, "disagree": 0}, "on_each_pair's_order": {"agree": 9, "disagree": 0, "too_close_to_tell": 1}, "mean_difference": 0.042, "mean_absolute_difference_as_percent_of_the_mean_size": 0.0, "mean_absolute_difference_in_changes_between_members_as_percent_of_their_mean_size": 3.5}}}, {"quantity": "shift from free F2's F bonded to F, in eV", "methods_and_checks": ["Plane-wave PAW DFT in VASP 6.6.1, as the difference of total energies with and without a core hole, corrected on a surface for the hole's periodic images. Each functional takes the same structure, which r²SCAN+rVV10 in our DFT code relaxed, mostly from a learned potential's proposal. Each element's binding energies are tied to one measured line, so the functionals' agreement on their size shows little, and it's their changes between members that test them. The runs have a frozen core, and on our test molecules r²SCAN's 2p shifts of Al, Si, P and S were on average 6 to 7% larger than all-electron PySCF's, by up to 0.6 eV, and some metals' were off by as large a share or more. A small shift whose initial- and final-state parts nearly cancel can be off by a larger one. A member with unlike atoms of an element gives the sort that its note names. Unless the quantity names an element, that atom can be of another element from one member to the next, as the one that binds comes first. Outside metals each face has its own zero, its vacuum level, so a change of binding energy between faces includes that of their potentials, and spectra wouldn't show it as it stands. Members can differ in their site and coverage, and their own records have the known errors."], "members": [{"member": "bare C54-TiSi₂(001)", "note": "1s of F, bonded to Ti of the surface; counted from free F2's F bonded to F; its sort is unchecked against measurements", "r²SCAN": -9.2, "RPBE": -9.27, "PBEsol": -9.15}, {"member": "bare CoSi₂(111), ending in a Si–Co–Si trilayer", "note": "1s of F, bonded to Si of the surface; counted from free F2's F bonded to F; its sort is unchecked against measurements", "r²SCAN": -6.67, "RPBE": -6.85, "PBEsol": -6.8}, {"member": "bare NiSi(010), in the setting Pnma, whose b is the shortest axis", "note": "1s of F, bonded to Si of the surface; counted from free F2's F bonded to F; its sort is unchecked against measurements", "r²SCAN": -7.04, "RPBE": -7.19, "PBEsol": -7.1}, {"member": "bare NiAl(110)", "note": "1s of F, bonded to 2 Al of the surface; counted from free F2's F bonded to F; its sort is unchecked against measurements", "r²SCAN": -6.97, "RPBE": -7.17, "PBEsol": -7.05}, {"member": "bare RuAl(110)", "note": "1s of F, bonded to Al and Ru of the surface; counted from free F2's F bonded to F; its sort is unchecked against measurements", "r²SCAN": -7.77, "RPBE": -7.92, "PBEsol": -7.77}], "agreement": {"margin": 0.1, "all methods": {"on_each_member's_sign": {"agree": 5, "disagree": 0}, "on_each_pair's_order": {"agree": 9, "disagree": 0, "too_close_to_tell": 1}}, "RPBE against r²SCAN": {"on_each_member's_sign": {"agree": 5, "disagree": 0}, "on_each_pair's_order": {"agree": 9, "disagree": 0, "too_close_to_tell": 1}, "mean_difference": -0.15, "mean_absolute_difference_as_percent_of_the_mean_size": 2.0, "mean_absolute_difference_in_changes_between_members_as_percent_of_their_mean_size": 4.9}, "PBEsol against r²SCAN": {"on_each_member's_sign": {"agree": 5, "disagree": 0}, "on_each_pair's_order": {"agree": 9, "disagree": 0, "too_close_to_tell": 1}, "mean_difference": -0.044, "mean_absolute_difference_as_percent_of_the_mean_size": 0.8, "mean_absolute_difference_in_changes_between_members_as_percent_of_their_mean_size": 7.5}}}, {"quantity": "shift from the substrate's own line, of a surface atom that the species has changed, in eV", "methods_and_checks": ["Plane-wave PAW DFT in VASP 6.6.1, as the difference of total energies with and without a core hole, corrected on a surface for the hole's periodic images. Each functional takes the same structure, which r²SCAN+rVV10 in our DFT code relaxed, mostly from a learned potential's proposal. Each element's binding energies are tied to one measured line, so the functionals' agreement on their size shows little, and it's their changes between members that test them. The runs have a frozen core, and on our test molecules r²SCAN's 2p shifts of Al, Si, P and S were on average 6 to 7% larger than all-electron PySCF's, by up to 0.6 eV, and some metals' were off by as large a share or more. A small shift whose initial- and final-state parts nearly cancel can be off by a larger one. A member with unlike atoms of an element gives the sort that its note names. Unless the quantity names an element, that atom can be of another element from one member to the next, as the one that binds comes first. Outside metals each face has its own zero, its vacuum level, so a change of binding energy between faces includes that of their potentials, and spectra wouldn't show it as it stands. Members can differ in their site and coverage, and their own records have the known errors."], "members": [{"member": "bare C54-TiSi₂(001)", "note": "2p3/2 of surface Ti bonded to 8 Si, and to F of the species; its sort is unchecked against measurements", "r²SCAN": 1.17, "RPBE": 1.09, "PBEsol": 1.09}, {"member": "bare CoSi₂(111), ending in a Si–Co–Si trilayer", "note": "2p3/2 of surface Si bonded to 2 Co and 3 Si, and to F of the species; its sort is unchecked against measurements", "r²SCAN": 0.43, "RPBE": 0.38, "PBEsol": 0.38}, {"member": "bare NiSi(010), in the setting Pnma, whose b is the shortest axis", "note": "2p3/2 of surface Si bonded to 4 Ni and Si, and to F of the species; its sort is unchecked against measurements", "r²SCAN": 0.45, "RPBE": 0.39, "PBEsol": 0.39}, {"member": "bare NiAl(110)", "note": "2p3/2 of surface Al bonded to 6 Ni and 2 Al, and to 2 F of the species; its sort is unchecked against measurements", "r²SCAN": 1.2, "RPBE": 1.14, "PBEsol": 1.1}, {"member": "bare RuAl(110)", "note": "3d5/2 of surface Ru bonded to 6 Al and 4 Ru, and to F of the species; its sort is unchecked against measurements", "r²SCAN": -0.12, "RPBE": -0.14, "PBEsol": -0.11}], "agreement": {"margin": 0.1, "all methods": {"on_each_member's_sign": {"agree": 5, "disagree": 0}, "on_each_pair's_order": {"agree": 8, "disagree": 0, "too_close_to_tell": 2}}, "RPBE against r²SCAN": {"on_each_member's_sign": {"agree": 5, "disagree": 0}, "on_each_pair's_order": {"agree": 8, "disagree": 0, "too_close_to_tell": 2}, "mean_difference": -0.054, "mean_absolute_difference_as_percent_of_the_mean_size": 8.0, "mean_absolute_difference_in_changes_between_members_as_percent_of_their_mean_size": 3.8}, "PBEsol against r²SCAN": {"on_each_member's_sign": {"agree": 5, "disagree": 0}, "on_each_pair's_order": {"agree": 8, "disagree": 0, "too_close_to_tell": 2}, "mean_difference": -0.056, "mean_absolute_difference_as_percent_of_the_mean_size": 8.9, "mean_absolute_difference_in_changes_between_members_as_percent_of_their_mean_size": 7.4}}}]}